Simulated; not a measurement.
{"formula": "Ti5IrPd4", "space_group": "P4/mmm", "property": "Bader charges", "method": {"name": "r²SCAN, with Bader's analysis of the density", "program": "our DFT code", "known_error": "In our tests on over 100 crystals, our DFT code's and VASP's mean charges of an element differed by 0.01 e in the median, and by about 0.3 e at most, in perchlorates, where our DFT code's match a calculation with all the electrons."}, "notes": ["Sites are numbered by element in the order of the structure's list, and are given only where an element's atoms differ by 0.05 e or more.", "A Bader charge is not an oxidation state: in a salt it's usually smaller, and in an alloy it also counts how the atoms share the space.", "Our own script averages the atoms' charges, and gives any maximum of the density on a bond between two like atoms of a non-metal or metalloid to those atoms.", "Electrons between the atoms, as in an electride, count as an atom's unless the density has a maximum there.", "The values leave out spin–orbit coupling.", "The remaining notes are on the crystal's structure and ground state.", "r²SCAN can give a metal moments that are too large, or that the real one lacks, and can choose the wrong order."], "caution": "The crystal's structure or ground state is in some doubt; see the notes after the results.", "structure": {"cell": {"a": 2.853, "c": 18.879}, "sites": [["Ti", "1a", 0, 0, 0], ["Ti", "2g", 0, 0, 0.2021], ["Ti", "2g", 0, 0, 0.4063], ["Ir", "1d", 0.5, 0.5, 0.5], ["Pd", "2h", 0.5, 0.5, 0.1015], ["Pd", "2h", 0.5, 0.5, 0.3035]], "relaxed_in": "r²SCAN", "starting_structure": "a calculated one from the Alexandria database"}, "values": {"mean_charges_e": {"Ti": 1.32, "Ir": -1.61, "Pd": -1.24}, "charges_of_unlike_sites_e": {"Ti1": 1.27, "Ti2": 1.27, "Ti3": 1.39, "Pd1": -1.28, "Pd2": -1.21}, "mean_basin_volumes_Å3": {"Ti": 10.4, "Ir": 20.7, "Pd": 20.2}}, "ground_state": {"method": "r²SCAN", "program": "our DFT code", "energy_above_hull_meV_per_atom": 27, "magnetic_order": "antiferromagnetic", "kind_of_order_is_decided_in_this_method": false}, "notes_on_the_results": {"notes": ["The remaining notes are on the crystal's structure and ground state.", "The magnetic order is undecided, since the lowest states are too close to rank with confidence."]}, "run_times": {"this_property": ["Our DFT code, r²SCAN single point with Bader charges (20 atoms, 288 k-points, spin-polarised): 86 s on 16 vCPUs (Intel Xeon)."]}}